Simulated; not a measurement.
{"formula": "SbTe", "space_group": "P-3m1", "property": "Mössbauer parameters", "of": {"nucleus": "121Sb"}, "method": {"name": "r²SCAN+rVV10", "program": "dft", "known_error": "These runs use's own PAW data, which differ from the ground state's."}, "notes": ["The parameters are for atoms at rest. Velocities are for the γ ray of 37.13 keV. The coupling is eQVzz, for the ground level's tabulated quadrupole moment Q of −543 mb (Stone, IAEA, INDC(NDS)-0833, 2021). A site's number counts its element's sites in the structure's order.", "Spin–orbit coupling is left out, which can move the gradients at and beside Sb and Te. In our tests it moved some heavy elements' by next to nothing, and Bi's in Bi₂Se₃ by over half."], "caution": "Some of these results are doubtful; see the notes after them.", "values": {"sites": {"Sb1": {"isomer_shift_mm_per_s": -6.04, "quadrupole_coupling_mm_per_s": -0.32}, "Sb2": {"isomer_shift_mm_per_s": -6.01, "quadrupole_coupling_mm_per_s": -0.65, "Vzz_1e21_V_per_m2": 1.48, "asymmetry": 0, "Vzz_axis": "along c"}, "Sb3": {"isomer_shift_mm_per_s": -2.94, "quadrupole_coupling_mm_per_s": 2.38, "Vzz_1e21_V_per_m2": -5.42, "asymmetry": 0, "Vzz_axis": "along c"}}, "mean_isomer_shift_mm_per_s": -5.0}, "structure": {"cell": {"a": 4.296, "c": 24.321}, "sites": [["Sb", "2c", 0, 0, 0.1301], ["Sb", "2d", "1/3", "2/3", 0.2919], ["Sb", "2d", "1/3", "2/3", 0.5315], ["Te", "2c", 0, 0, 0.3619], ["Te", "2d", "1/3", "2/3", 0.0607], ["Te", "2d", "1/3", "2/3", 0.7888]], "relaxed_in": "r²SCAN+rVV10", "starting_structure": "a calculated one from the Materials Project"}, "ground_state": {"method": "r²SCAN+rVV10", "program": "dft", "energy_above_hull_meV_per_atom": 2, "magnetic_order": "none"}, "notes_on_the_results": {"notes": ["At Sb1, a coarser mesh of k-points changes the quadrupole coupling by 0.16 mm/s.", "So its gradient, in 10²¹ V/m², isn't given as a value: Vzz = +0.73 along c and η = 0.", "At Sb2, a coarser mesh of k-points changes the quadrupole coupling by 0.05 mm/s.", "By Löwdin's projections in the DFT code, Sb1's valence shell holds 1.92 s and 2.77 p electrons, of which the p orbital along the axis of Vzz holds 0.92 electrons, and the two across it 0.93 each on average; Sb2's valence shell holds 1.92 s and 2.79 p electrons, of which the p orbital along the axis of Vzz holds 0.92 electrons, and the two across it 0.93 each on average; Sb3's valence shell holds 1.82 s and 3.16 p electrons, of which the p orbital along the axis of Vzz holds 1.12 electrons, and the two across it 1.02 each on average. These counts move charge from anions to cations, so they compare only between sites with like neighbours, and to about 0.03 electron. In our tests an imbalance of under 0.2 electron followed the gradient poorly. In a few test crystals an s electron was worth about −19 mm/s of shift, and a p electron +1.", "The isomer shift is against InSb, from the density at the nucleus by a straight line that is fitted to the measured shifts of 16 sites. How well it ranks similar crystals hasn't been tested.", "The remaining notes are on the crystal's structure and ground state.", "Learned potentials relaxed some other structures of this formula and put them higher, and DFT didn't calculate them, so one may still be lower.", "The ground state's bands, in r²SCAN+rVV10, touch or overlap only slightly, and that functional can close a real gap."]}, "run_times": {"this_property": ["r²SCAN+rVV10 single point with electric field gradients (12 atoms, 576 k-points): 98 s on 4 vCPUs (Intel Xeon).", "r²SCAN+rVV10 single point with electric field gradients on a coarser k-mesh as a check (12 atoms, 288 k-points): 53 s on 4 vCPUs (Intel Xeon).", "r²SCAN+rVV10 single point (12 atoms, 144 k-points): 32 s on 4 vCPUs (AMD EPYC).", "Together these used 12 vCPU-minutes."]}}